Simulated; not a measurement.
{"formula": "InGaSnO5", "space_group": "P2/m", "property": "Seebeck coefficient against doping and temperature", "of": {"carriers": "electrons"}, "method": {"name": "Boltzmann equation at a constant relaxation time, on HSE06's bands with spin–orbit coupling, as our own script fitted them to its levels and r²SCAN's", "program": "The DFT code and BoltzTraP2 26.3.1", "known_error": "In our only tests with gaps over 1 eV in r²SCAN, on three oxides and TiCoSb, whose gaps reach 2.2 eV, it fell short of all 14 measured coefficients, typically by a third."}, "notes": ["BoltzTraP2 interpolated the bands from 119 k-points that symmetry leaves distinct, and misses further points near the edges by about 2 meV.", "Each mass is that of one parabolic band with as many electrons and the same conductivity or Seebeck coefficient.", "The values without an axis are for grains of all orientations side by side. In so low a symmetry the axes are the conductivity's principal ones, which are found anew at each doping and temperature.", "While one sign of carrier conducts, the coefficient depends on how the relaxation time changes with energy, and not on its length. The second set of values has scattering in proportion to the density of states, which in doped crystals missed measurements by more, nearly always falling short, and sometimes had the wrong sign.", "The highest power factor is sought among the dopings of 10¹⁷ to 10²¹ per cm³ that give the coefficient the carriers' own sign, and leave the Fermi level within 0.5 eV of the gap.", "Doping only moves the Fermi level in the static crystal's bands, which is crude at 10²¹ per cm³. Phonon drag and polarons are left out, and whether the crystal can be so doped or so heated isn't calculated.", "The remaining notes are on the crystal's structure and ground state.", "The gap of an oxide of Zn, Cd, In or tetravalent Sn in r²SCAN is often half the real one."], "caution": "Some of these results are doubtful; see the notes after them.", "values": {"net_doping_per_cm3": [1e+18, 1e+19, 1e+20, 1e+21], "seebeck_coefficient_microvolt_per_K": {"300 K": [-323, -143, -38, null], "600 K": [-413, -221, -75, null], "900 K": [-466, -272, -106, null]}, "seebeck_coefficient_with_scattering_by_density_of_states_microvolt_per_K": {"300 K": [-275, -106, -21, null], "600 K": [-363, -176, -44, null], "900 K": [-415, -222, -67, null]}, "seebeck_coefficient_by_axis_microvolt_per_K": {"best conducting": {"300 K": [-323, -144, -39, null], "600 K": [-414, -222, -76, null], "900 K": [-468, -274, -108, null]}, "second": {"300 K": [-323, -143, -38, null], "600 K": [-412, -221, -75, null], "900 K": [-465, -271, -106, null]}, "third": {"300 K": [-323, -143, -38, null], "600 K": [-412, -221, -74, null], "900 K": [-465, -271, -103, null]}}, "conductivity_over_relaxation_time_1e18_per_ohm_m_s": {"300 K": [0.1, 1.0, 9.3, null], "600 K": [0.1, 1.0, 9.2, null], "900 K": [0.098, 0.97, 9.1, null]}, "conductivity_over_relaxation_time_by_axis_1e18_per_ohm_m_s": {"best conducting": {"300 K": [0.12, 1.2, 11, null], "600 K": [0.11, 1.1, 11, null], "900 K": [0.11, 1.1, 10, null]}, "second": {"300 K": [0.1, 1.0, 8.8, null], "600 K": [0.098, 0.96, 8.8, null], "900 K": [0.094, 0.93, 8.6, null]}, "third": {"300 K": [0.096, 0.95, 8.5, null], "600 K": [0.093, 0.92, 8.4, null], "900 K": [0.09, 0.89, 8.2, null]}}, "fermi_level_above_the_conduction_band_bottom_eV": {"300 K": [-0.03, 0.05, 0.28, null], "600 K": [-0.12, 0.02, 0.27, null], "900 K": [-0.23, -0.04, 0.25, null]}, "conductivity_mass_in_electron_masses": {"300 K": [0.27, 0.27, 0.3, null], "600 K": [0.28, 0.28, 0.3, null], "900 K": [0.29, 0.29, 0.31, null]}, "seebeck_mass_in_electron_masses": {"300 K": [0.26, 0.27, 0.28, null], "600 K": [0.27, 0.27, 0.28, null], "900 K": [0.27, 0.27, 0.28, null]}, "highest_power_factor_over_relaxation_time_1e10_W_per_m_K2_s": {"300 K": 2.1, "600 K": 5.9, "900 K": 11}, "doping_at_that_power_factor_per_cm3": {"300 K": 1e+19, "600 K": 3e+19, "900 K": 6e+19}, "seebeck_coefficient_at_that_power_factor_microvolt_per_K": {"300 K": -130, "600 K": -135, "900 K": -136}, "gap_of_these_bands_eV": 3.26}, "structure": {"cell": {"a": 10.911, "b": 3.216, "c": 11.845, "beta": 99.16}, "sites": [["In", "2m", 0.3819, 0, 0.3299], ["In", "2n", 0.3031, 0.5, 0.0766], ["Ga", "2m", 0.4008, 0, 0.8483], ["Ga", "2n", 0.0853, 0.5, 0.2645], ["Sn", "1a", 0, 0, 0], ["Sn", "1c", 0, 0, 0.5], ["Sn", "2n", 0.3095, 0.5, 0.5926], ["O", "2m", 0.0482, 0, 0.334], ["O", "2m", 0.1852, 0, 0.0271], ["O", "2m", 0.3012, 0, 0.706], ["O", "2m", 0.3091, 0, 0.4845], ["O", "2m", 0.4273, 0, 0.1503], ["O", "2n", 0.0035, 0.5, 0.1156], ["O", "2n", 0.1156, 0.5, 0.548], ["O", "2n", 0.2538, 0.5, 0.2567], ["O", "2n", 0.3721, 0.5, 0.9164], ["O", "2n", 0.4953, 0.5, 0.636]], "relaxed_in": "r²SCAN", "starting_structure": "a calculated one from the Materials Project"}, "ground_state": {"method": "r²SCAN", "program": "dft", "energy_above_hull_meV_per_atom": 15, "magnetic_order": "none"}, "notes_on_the_results": {"notes": ["The bands are r²SCAN's, corrected by a fit to HSE06's own levels at 48 k-points. Near the edges the fit misses a point that is left out of it by about 15 meV, on average.", "The bands have a gap of 3.26 eV, against a gap of 2.21 eV in r²SCAN with spin–orbit coupling.", "Within 0.3 eV of their bottom, the conduction bands have minima at Γ (one valley). Near the valence band's top the fit misses one of HSE06's own levels by 57 meV.", "A null Seebeck coefficient at one doping is where the Fermi level would lie over 0.5 eV beyond the gap, which wasn't calculated."]}, "run_times": {"this_property": ["r²SCAN+SOC single point with band energies, 6 runs (32 atoms, 24 k-points): from 33 s (bands at 10 k-points) to 87 s (bands at 35 k-points) on 16 vCPUs, summing to 5.2 min.", "Gaussian-process model of a hybrid's correction to the bands, 4 runs: 2 s each on 4 vCPUs (AMD EPYC), summing to 8 s.", "HSE06+SOC single point with band energies, 7 runs (32 atoms, 15 k-points, bands at 6 k-points, light settings): 85 s to 2.9 min each on 32 vCPUs, summing to 13 min.", "BoltzTraP2, band interpolation and Boltzmann transport (32 atoms, 24 bands, 119 irreducible k-points): 5 s on 4 vCPUs (AMD EPYC).", "BoltzTraP2, band interpolation and search for valleys (32 atoms, 24 bands, 119 irreducible k-points): 2 s on 4 vCPUs (AMD EPYC).", "Together these used 8.2 vCPU-hours."]}}